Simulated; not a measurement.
{"formula": "TiMnRu2", "space_group": "Fm-3m", "property": "altermagnetism and spin splitting", "method": {"name": "r²SCAN", "program": "dft", "known_error": "Its classing of a given order agreed with a second analysis for all 137 antiferromagnets in our tests, so it is as sure as the calculated order and structure."}, "notes": ["In the calculated order, spins are opposed in half of the Mn–Mn pairs at 4.29 Å and in all at 6.07 Å. The real crystal's pattern can be another.", "The remaining notes are on the crystal's structure and ground state.", "r²SCAN can give a metal moments that are too large, or that the real one lacks, and can choose the wrong order."], "caution": "The crystal's structure or ground state is in some doubt; see the notes after the results.", "structure": {"cell": {"a": 6.07}, "sites": [["Ti", "4a", 0, 0, 0], ["Mn", "4b", 0.5, 0.5, 0.5], ["Ru", "8c", 0.25, 0.25, 0.25]], "relaxed_in": "r²SCAN", "starting_structure": "a calculated one from the Alexandria database"}, "values": {"is_altermagnet": false, "largest_spin_moment_within_a_sphere_μB": 3.56}, "ground_state": {"method": "r²SCAN", "program": "dft", "energy_above_hull_meV_per_atom": 32, "magnetic_order": "antiferromagnetic"}, "notes_on_the_results": {"notes": ["It isn't an altermagnet, since a translation takes one spin's atoms to the other's, which makes the two spins' bands the same at every k-point. None of the orders that were searched is one.", "The remaining notes are on the crystal's structure and ground state.", "In its magnetic order, a distortion strains the crystal by up to 0.4%, which is averaged out in the structure that is given."]}}